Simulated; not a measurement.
{"formula": "TeO3", "space_group": "R-3c", "property": "vacancy", "of": {"defect": "O vacancy", "charge": 0}, "method": {"name": "r²SCAN supercell, relaxed in a fixed cell", "program": "dft", "known_error": "In 25 pure metals the vacancy's energy was 0.3 eV from the measured one on average and up to 1.1 eV off, and O's in twelve oxides 0.8 eV and up to 1.9; no alloy or metallic compound was checked, and of magnetic compounds only two oxides, whose O vacancies were 0.3 and 0.9 eV too high."}, "notes": ["It is in a supercell of 96 atoms that repeats every 10.4 Å.", "In the compound the chemical potential of O is at most its element's, and wherever it is lower, the vacancy costs less by as much.", "Only the neutral defect was calculated, though in a crystal with a gap a charged one may cost less.", "The values leave out spin–orbit coupling.", "The remaining notes are on the crystal's structure and ground state.", "The gap in r²SCAN is typically 20 to 30% too narrow, by our tests."], "values": {"formation_energy_with_its_atom_put_in_its_element_eV": 2.46, "the_same_with_no_atom_moved_eV": 2.65, "element_as": "O₂ molecules", "change_of_net_moment_muB": 0.0}, "structure": {"cell": {"a": 4.945, "c": 13.079}, "sites": [["Te", "6b", 0, 0, 0], ["O", "18e", 0.3644, 0, 0.25]], "relaxed_in": "r²SCAN", "starting_structure": "a measured one from the Crystallography Open Database"}, "ground_state": {"method": "r²SCAN", "program": "dft", "energy_above_hull_meV_per_atom": 0, "magnetic_order": "none"}, "notes_on_the_results": {"notes": ["Relaxing moves the nearest atoms: 2 Te by 0.06 Å inwards on average.", "The crystal's gap in r²SCAN is 1.96 eV, and the vacancy leaves 2.0 electrons in it, about 0.7 eV above the valence band. Its empty levels lie down to about 0.1 eV under the conduction band.", "A learned potential (PET-OMat) gave DFT its first guess, and found no other low minimum by pushing the atoms around this vacancy."]}, "run_times": {"this_property": ["The learned potential PET-OMat, relaxations of a supercell with a vacancy (95 atoms, 1 defect position): 1.8 min on 16 vCPUs (AMD EPYC).", "r²SCAN relaxation in a fixed cell, 2 runs (8 k-points): 2.3 min (96 atoms, 4 steps) and 8.7 min (95 atoms, 7 steps) on 16 vCPUs (AMD EPYC).", "r²SCAN single point, 4 runs (95 atoms): from 26 s (8 k-points) to 2.4 min (18 k-points) on 16 vCPUs (AMD EPYC), summing to 6.0 min.", "r²SCAN single point, 2 runs (8 atoms): 10 s (96 k-points) and 15 s (216 k-points) on 4 vCPUs (AMD EPYC).", "Together these used 5.0 vCPU-hours.", "Its runs, timed or not, include those on the perfect crystal, but not any shared ones behind its element's energy."]}}